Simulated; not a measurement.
{"formula": "La8Sn5As", "space_group": "I-4", "property": "Mössbauer parameters", "of": {"nucleus": "119Sn"}, "method": {"name": "r²SCAN", "program": "dft", "known_error": "In our tests its isomer shifts missed 27 measured ones by 0.12 mm/s on average, and its splittings were typically a quarter off, and too large for tin(II)."}, "notes": ["The parameters are for atoms at rest. Velocities are for the γ ray of 23.87 keV. The splitting has the sign of eQVzz, for the excited level's tabulated quadrupole moment Q of −132 mb (Stone, IAEA, INDC(NDS)-0833, 2021). A site's number counts its element's sites in the structure's order.", "The isomer shift is against CaSnO₃ or SnO₂, from the density at the nucleus by a straight line that is fitted to the measured shifts of 27 sites. How well it ranks similar crystals hasn't been tested.", "Spin–orbit coupling is left out, which can move the gradients at and beside Sn. In our tests it moved some heavy elements' by next to nothing, and Bi's in Bi₂Se₃ by over half."], "values": {"sites": {"Sn1": {"isomer_shift_mm_per_s": 1.94, "quadrupole_splitting_mm_per_s": -0.49, "Vzz_1e21_V_per_m2": 5.88, "asymmetry": 0, "Vzz_axis": "along c"}, "Sn2": {"isomer_shift_mm_per_s": 1.91, "quadrupole_splitting_mm_per_s": -0.42, "Vzz_1e21_V_per_m2": 4.97, "asymmetry": 0.29, "Vzz_axis": "at right angles to c"}}, "mean_isomer_shift_mm_per_s": 1.92}, "structure": {"cell": {"a": 9.729, "c": 9.782}, "sites": [["La", "8g", 0.0702, 0.3207, 0.9449], ["La", "8g", 0.0687, 0.1907, 0.3028], ["Sn", "2a", 0, 0, 0], ["Sn", "8g", 0.1237, 0.2488, 0.6253], ["As", "2c", 0, 0.5, 0.25]], "relaxed_in": "r²SCAN", "starting_structure": "a guess, made by putting other elements into a known structure and scaling its cell"}, "ground_state": {"method": "r²SCAN", "program": "dft", "energy_above_hull_meV_per_atom": 25, "magnetic_order": "none"}, "notes_on_the_results": {"notes": ["By Löwdin's projections, Sn1's valence shell holds 1.40 s and 3.16 p electrons, of which the p orbital along the axis of Vzz holds 1.05 electrons, and the two across it 1.05 each on average; Sn2's valence shell holds 1.39 s and 3.19 p electrons, of which the p orbital along the axis of Vzz holds 1.06 electrons, and the two across it 1.07 each on average. These counts move charge from anions to cations, so they compare only between sites with like neighbours, and to about 0.03 electron. In our tests an imbalance of under 0.2 electron followed the gradient poorly. In a few test crystals an s electron was worth about +3.6 mm/s of shift, and a p electron −0.4."]}, "run_times": {"this_property": ["r²SCAN single point with electric field gradients, 2 runs (14 atoms): 23 s (192 k-points) and 39 s (500 k-points) on 16 vCPUs (AMD EPYC).", "r²SCAN single point (14 atoms, 192 k-points): 33 s on 16 vCPUs (Intel Xeon).", "Together these used 25 vCPU-minutes."]}}